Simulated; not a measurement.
{"formula": "Gd2Mo4O15", "space_group": "P-1", "property": "vacancy", "of": {"defect": "Mo vacancy", "site": ["Mo", "2i", 0.4765, 0.0654, 0.1337], "charge": 0}, "method": {"name": "r²SCAN supercell, relaxed in a fixed cell", "program": "dft", "known_error": "In 25 pure metals the vacancy's energy was 0.3 eV from the measured one on average and up to 1.1 eV off, and five vacancies other than O's in compounds with a gap were 0.2 to 1.1 eV too low; no alloy or metallic compound was checked, and of magnetic compounds only two oxides, whose O vacancies were 0.3 and 0.9 eV too high."}, "notes": ["It is in an antiferromagnetic supercell of 126 atoms that repeats every 11.8 Å.", "In the compound the chemical potential of Mo is at most its element's, and wherever it is lower, the vacancy costs less by as much.", "Only the neutral defect was calculated, though in a crystal with a gap a charged one may cost less.", "An element's sites are numbered in the order in which the structure lists them.", "The remaining notes are on the crystal's structure and ground state.", "The gap in r²SCAN is typically 20 to 30% too narrow, by our tests.", "r²SCAN can choose the wrong magnetic order, or give one to a crystal that really has none."], "caution": "The crystal's structure or ground state is in some doubt; see the notes after the results.", "structure": {"cell": {"a": 9.344, "b": 10.924, "c": 11.472, "alpha": 104.42, "beta": 109.26, "gamma": 108.98}, "sites": [["Gd", "2i", 0.2142, 0.5561, 0.5894], ["Gd", "2i", 0.2355, 0.7239, 0.1754], ["Gd", "2i", 0.3358, 0.1598, 0.7981], ["Mo", "2i", 0.0664, 0.3687, 0.2023], ["Mo", "2i", 0.0859, 0.8115, 0.4473], ["Mo", "2i", 0.0885, 0.032, 0.1818], ["Mo", "2i", 0.2666, 0.4823, 0.9188], ["Mo", "2i", 0.4153, 0.2771, 0.5187], ["Mo", "2i", 0.4765, 0.0654, 0.1337], ["O", "1a", 0, 0, 0], ["O", "2i", 0.0301, 0.4349, 0.3419], ["O", "2i", 0.0339, 0.6594, 0.4881], ["O", "2i", 0.0529, 0.4204, 0.8865], ["O", "2i", 0.0954, 0.0049, 0.8013], ["O", "2i", 0.1034, 0.1993, 0.666], ["O", "2i", 0.1085, 0.8783, 0.1671], ["O", "2i", 0.1199, 0.7132, 0.9491], ["O", "2i", 0.1485, 0.2452, 0.2251], ["O", "2i", 0.1892, 0.9655, 0.5939], ["O", "2i", 0.2197, 0.51, 0.1984], ["O", "2i", 0.2271, 0.8078, 0.3774], ["O", "2i", 0.2453, 0.1178, 0.3807], ["O", "2i", 0.2896, 0.5169, 0.7825], ["O", "2i", 0.3259, 0.1103, 0.1653], ["O", "2i", 0.3344, 0.3545, 0.9448], ["O", "2i", 0.3324, 0.786, 0.7524], ["O", "2i", 0.3409, 0.4035, 0.5474], ["O", "2i", 0.3836, 0.6447, 0.0655], ["O", "2i", 0.4156, 0.0596, 0.9602], ["O", "2i", 0.4159, 0.6649, 0.5213], ["O", "2i", 0.4535, 0.9268, 0.198], ["O", "2i", 0.4739, 0.2353, 0.6619]], "relaxed_in": "r²SCAN", "starting_structure": "a measured one from the Crystallography Open Database"}, "values": {"formation_energy_with_its_atom_put_in_its_element_eV": 11.71, "the_same_with_no_atom_moved_eV": 17.82, "element_as": "bcc Mo (space group Im-3m)", "change_of_net_moment_muB": 0.0}, "ground_state": {"method": "r²SCAN", "program": "dft", "energy_above_hull_meV_per_atom": 0, "magnetic_order": "antiferromagnetic", "kind_of_order_is_decided_in_this_method": false}, "notes_on_the_results": {"notes": ["Of the sites that DFT relaxed, the cheapest is Mo6.", "Relaxing moves the nearest atoms: 4 O by between 0.56 Å inwards and 0.34 Å outwards. That counts only the distance from the site, and the whole move is up to 1.69 Å. The distances that shorten by 0.4 Å or more, to under 3.6 Å, are 2 O–O from 2.71 to 1.34 Å, 3 Gd–O from 4.03 to 3.52 Å, 1 Gd–O from 4.97 to 3.51 Å, 1 O–O from 2.51 to 2.10 Å, 1 O–O from 2.91 to 2.24 Å, 1 O–O from 4.92 to 3.39 Å and 1 more, which may include new bonds.", "The crystal's gap in r²SCAN is 2.80 eV, and the vacancy leaves 1.0 electrons in it, about 0.3 eV above the valence band, and 1.0 electrons in it, about 0.9 eV above the valence band. Its empty levels lie down to about 0.3 eV under the conduction band, and further filled levels lie up to about 0.2 eV above the valence band.", "A learned potential (PET-OMat) gave DFT its first guesses, and looked for other minima only at other sites. 18 further starting structures for DFT, on three of the sites, had a new bond or two between the vacancy's anions. Those gave no clearly lower form. Also relaxed: Mo2 from a starting structure with bonded anions, 0.06 eV higher (its largest move is O's 3.00 Å, its shortest new contact is O–O at 1.30 Å and its highest filled level lies about 2.3 eV above the valence band); Mo3 from a pushed guess, 0.25 eV higher (its largest move is O's 1.33 Å, its shortest new contact is O–O at 1.20 Å and its highest filled level lies about 0.4 eV above the valence band); Mo2 from a starting structure with bonded anions, 0.30 eV higher (its largest move is O's 1.77 Å, its shortest new contact is O–O at 1.25 Å and its highest filled level lies about 2.8 eV above the valence band); Mo3 from another pushed guess, 0.31 eV higher; Mo3 from another pushed guess, 0.43 eV higher; Mo3 from a starting structure with bonded anions, 0.52 eV higher; Mo2 from its first guess, 0.53 eV higher; Mo3 from another pushed guess, 0.55 eV higher; Mo6 from a starting structure with bonded anions, 0.56 eV higher; Mo6 from a starting structure with bonded anions, 0.87 eV higher; Mo3 from another pushed guess, 0.90 eV higher; Mo3 from a starting structure with bonded anions, 0.95 eV higher; and 14 more. Further sites were relaxed only with that potential, which puts Mo4 higher, though it can misrank them, but can't rule out Mo1 and Mo5.", "The remaining notes are on the crystal's structure and ground state.", "The magnetic order is undecided, since the lowest states are too close to rank with confidence."]}, "run_times": {"this_property": ["The learned potential PET-OMat, relaxations of a supercell with a vacancy (125 atoms, 6 defect positions): 7.6 min on 16 vCPUs (Intel Xeon).", "r²SCAN relaxation in a fixed cell, 31 runs (4 k-points, spin-polarised): from 4.2 min (126 atoms, 9 steps) to 29 min (125 atoms, 31 steps) on 16 vCPUs (AMD EPYC), summing to 5.4 h.", "r²SCAN single point, 9 runs (spin-polarised): from 50 s (63 atoms, 8 k-points) to 5.0 min (125 atoms, 4 k-points) on 16 vCPUs (AMD EPYC), summing to 26 min.", "Together these used 96 vCPU-hours.", "Its runs, timed or not, include those on the perfect crystal, but not any shared ones behind its element's energy."]}}